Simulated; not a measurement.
{"series": "a molecule that takes the H off one passivated site (at H124, a dangling bond on Si, backed by three Si) in a stack of HfO₂ on Si(001), by the molecule", "what_changes": "the molecule", "about": "These values are gathered from the members' own records, and the series may have further members that aren't given here. A pair of members is compared in the methods that have both. The methods disagree on it if two put it in opposite orders, each by more than any stated margin, and it's otherwise too close to tell if one is within that margin. Signs are counted likewise. A percentage is null where the mean size is within the margin. Agreement between methods doesn't show that they're right.", "quantities": [{"quantity": "the barrier from the start, in eV", "methods_and_checks": [{"for": ["HF"], "about": "Plane-wave PAW DFT, with waves that fade out about a cutoff of 510 eV and end at 561, the one k-point (¼, ¼, ¼) and 0.01 eV of Gaussian smearing. A learned potential proposed each route, and r²SCAN and HSE06 each relaxed its ends and its elastic band, unless a member's note says otherwise. The other hybrids are single points on HSE06's path, and the other functionals on r²SCAN's. Each member has its own lowest route, so the partner atoms can differ, as well as what the series changes. A route has a start and an end. Each is this route's own local minimum, with the reactants or the products side by side, and their lowest form can lie well under it. A site alone was relaxed once from the clean stack's structure, with no search for lower forms. Against 10 measured activation energies of H₂'s reaction with dangling bonds and of the H's loss, with zero-point terms, HSE06 was 0.35 eV off on average (16% of their size). That missed our marks, but beat predicting no change between like cases. The others' mean misses were: HISS 0.36 eV (17%), r²SCAN 0.39 eV (18%). At the Si and Ge of a channel, its barriers counted from H₂ in the gas were on average 0.33 eV too low (21%), and its energies to free an H atom 0.48 eV too high (18%). Some of the measured barriers count from H₂ dissolved in the oxide, which could move that first error by 0.1 eV (6%) either way. Those are all in Si, SiGe, SiC or SiO₂, and no other material's, passivant's or step's energy was checked."}, {"for": ["H₂", "H₂O", "NH₃"], "about": "Plane-wave PAW DFT, with waves that fade out about a cutoff of 510 eV and end at 561, the one k-point (¼, ¼, ¼) and 0.01 eV of Gaussian smearing. A learned potential proposed each route, and r²SCAN and HSE06 each relaxed its ends and its elastic band, unless a member's note says otherwise. The other hybrids are single points on HSE06's path, and the other functionals on r²SCAN's. Each member has its own lowest route, so the partner atoms can differ, as well as what the series changes. A route has a start and an end. Each is this route's own local minimum, with the reactants or the products side by side, and their lowest form can lie well under it. Against 10 measured activation energies of H₂'s reaction with dangling bonds and of the H's loss, with zero-point terms, HSE06 was 0.35 eV off on average (16% of their size). That missed our marks, but beat predicting no change between like cases. The others' mean misses were: HISS 0.36 eV (17%), r²SCAN 0.39 eV (18%). At the Si and Ge of a channel, its barriers counted from H₂ in the gas were on average 0.33 eV too low (21%), and its energies to free an H atom 0.48 eV too high (18%). Some of the measured barriers count from H₂ dissolved in the oxide, which could move that first error by 0.1 eV (6%) either way. Those are all in Si, SiGe, SiC or SiO₂, and no other material's, passivant's or step's energy was checked."}], "members": [{"member": "HF", "HSE06": 1.58, "HISS": 1.67, "r²SCAN": 1.55, "r²SCAN+rVV10": 1.56, "RPBE": 1.48}, {"member": "H₂", "HSE06": 1.74, "HISS": 1.81, "r²SCAN": 1.8, "r²SCAN+rVV10": 1.81, "RPBE": 1.78}, {"member": "H₂O", "note": "In HSE06 and r²SCAN the program warned that an end may lie above its minimum, which would make the barrier from it too low. In HSE06 the path passes a well of at least 0.38 eV, so it is more than one step, and only one of its tops was climbed. In HSE06 the path dips at least 0.38 eV under its end on that side of the top, so the barrier from that dip is higher. In r²SCAN the path passes a well of at least 0.52 eV, so it is more than one step, and only one of its tops was climbed. In r²SCAN the path dips at least 0.39 eV under its end on that side of the top, so the barrier from that dip is higher.", "HSE06": 0.74, "HISS": 0.85, "r²SCAN": 0.75, "r²SCAN+rVV10": 0.74, "RPBE": 0.57}, {"member": "NH₃", "note": "In HSE06 and r²SCAN the program warned that an end may lie above its minimum, which would make the barrier from it too low. In HSE06 and r²SCAN the path passes a well of at least 0.22 eV, so it is more than one step, and only one of its tops was climbed. In r²SCAN another route's end, with the products placed otherwise, lies 0.27 eV under this one's, so the barrier from there is that much higher. The two paths differ in whether Hf169–H238 changes, so some of the functionals' spread may come from that.", "HSE06": 1.14, "HISS": 1.2, "r²SCAN": 1.14, "r²SCAN+rVV10": 1.15, "RPBE": 1.05}], "agreement": {"margin": 0.05, "all methods": {"on_each_member's_sign": {"agree": 4, "disagree": 0}, "on_each_pair's_order": {"agree": 6, "disagree": 0}}, "HISS against HSE06": {"on_each_member's_sign": {"agree": 4, "disagree": 0}, "on_each_pair's_order": {"agree": 6, "disagree": 0}, "mean_difference": 0.0825, "mean_absolute_difference_as_percent_of_the_mean_size": 6.3, "mean_absolute_difference_in_changes_between_members_as_percent_of_their_mean_size": 4.9}, "r²SCAN against HSE06": {"on_each_member's_sign": {"agree": 4, "disagree": 0}, "on_each_pair's_order": {"agree": 6, "disagree": 0}, "mean_difference": 0.01, "mean_absolute_difference_as_percent_of_the_mean_size": 1.9, "mean_absolute_difference_in_changes_between_members_as_percent_of_their_mean_size": 8.1}, "r²SCAN+rVV10 against HSE06": {"on_each_member's_sign": {"agree": 4, "disagree": 0}, "on_each_pair's_order": {"agree": 6, "disagree": 0}, "mean_difference": 0.015, "mean_absolute_difference_as_percent_of_the_mean_size": 1.9, "mean_absolute_difference_in_changes_between_members_as_percent_of_their_mean_size": 8.1}, "RPBE against HSE06": {"on_each_member's_sign": {"agree": 4, "disagree": 0}, "on_each_pair's_order": {"agree": 6, "disagree": 0}, "mean_difference": -0.08, "mean_absolute_difference_as_percent_of_the_mean_size": 7.7, "mean_absolute_difference_in_changes_between_members_as_percent_of_their_mean_size": 18.6}}}, {"quantity": "the reverse barrier, in eV", "methods_and_checks": [{"for": ["HF"], "about": "Plane-wave PAW DFT, with waves that fade out about a cutoff of 510 eV and end at 561, the one k-point (¼, ¼, ¼) and 0.01 eV of Gaussian smearing. A learned potential proposed each route, and r²SCAN and HSE06 each relaxed its ends and its elastic band, unless a member's note says otherwise. The other hybrids are single points on HSE06's path, and the other functionals on r²SCAN's. Each member has its own lowest route, so the partner atoms can differ, as well as what the series changes. A route has a start and an end. Each is this route's own local minimum, with the reactants or the products side by side, and their lowest form can lie well under it. A site alone was relaxed once from the clean stack's structure, with no search for lower forms. Against 10 measured activation energies of H₂'s reaction with dangling bonds and of the H's loss, with zero-point terms, HSE06 was 0.35 eV off on average (16% of their size). That missed our marks, but beat predicting no change between like cases. The others' mean misses were: HISS 0.36 eV (17%), r²SCAN 0.39 eV (18%). At the Si and Ge of a channel, its barriers counted from H₂ in the gas were on average 0.33 eV too low (21%), and its energies to free an H atom 0.48 eV too high (18%). Some of the measured barriers count from H₂ dissolved in the oxide, which could move that first error by 0.1 eV (6%) either way. Those are all in Si, SiGe, SiC or SiO₂, and no other material's, passivant's or step's energy was checked."}, {"for": ["H₂", "H₂O", "NH₃"], "about": "Plane-wave PAW DFT, with waves that fade out about a cutoff of 510 eV and end at 561, the one k-point (¼, ¼, ¼) and 0.01 eV of Gaussian smearing. A learned potential proposed each route, and r²SCAN and HSE06 each relaxed its ends and its elastic band, unless a member's note says otherwise. The other hybrids are single points on HSE06's path, and the other functionals on r²SCAN's. Each member has its own lowest route, so the partner atoms can differ, as well as what the series changes. A route has a start and an end. Each is this route's own local minimum, with the reactants or the products side by side, and their lowest form can lie well under it. Against 10 measured activation energies of H₂'s reaction with dangling bonds and of the H's loss, with zero-point terms, HSE06 was 0.35 eV off on average (16% of their size). That missed our marks, but beat predicting no change between like cases. The others' mean misses were: HISS 0.36 eV (17%), r²SCAN 0.39 eV (18%). At the Si and Ge of a channel, its barriers counted from H₂ in the gas were on average 0.33 eV too low (21%), and its energies to free an H atom 0.48 eV too high (18%). Some of the measured barriers count from H₂ dissolved in the oxide, which could move that first error by 0.1 eV (6%) either way. Those are all in Si, SiGe, SiC or SiO₂, and no other material's, passivant's or step's energy was checked."}], "members": [{"member": "HF", "HSE06": 2.25, "HISS": 2.43, "r²SCAN": 2.31, "r²SCAN+rVV10": 2.31, "RPBE": 2.1}, {"member": "H₂", "HSE06": 1.42, "HISS": 1.48, "r²SCAN": 1.45, "r²SCAN+rVV10": 1.46, "RPBE": 1.36}, {"member": "H₂O", "note": "In HSE06 and r²SCAN the program warned that an end may lie above its minimum, which would make the barrier from it too low. In HSE06 the path passes a well of at least 0.38 eV, so it is more than one step, and only one of its tops was climbed. In HSE06 the path dips at least 0.38 eV under its end on that side of the top, so the barrier from that dip is higher. In r²SCAN the path passes a well of at least 0.52 eV, so it is more than one step, and only one of its tops was climbed. In r²SCAN the path dips at least 0.39 eV under its end on that side of the top, so the barrier from that dip is higher.", "HSE06": 1.48, "HISS": 1.62, "r²SCAN": 1.52, "r²SCAN+rVV10": 1.51, "RPBE": 1.36}, {"member": "NH₃", "note": "In HSE06 and r²SCAN the program warned that an end may lie above its minimum, which would make the barrier from it too low. In HSE06 and r²SCAN the path passes a well of at least 0.22 eV, so it is more than one step, and only one of its tops was climbed. In r²SCAN another route's end, with the products placed otherwise, lies 0.27 eV under this one's, so the barrier from there is that much higher. The two paths differ in whether Hf169–H238 changes, so some of the functionals' spread may come from that.", "HSE06": 1.17, "HISS": 1.25, "r²SCAN": 1.13, "r²SCAN+rVV10": 1.13, "RPBE": 1.05}], "agreement": {"margin": 0.05, "all methods": {"on_each_member's_sign": {"agree": 4, "disagree": 0}, "on_each_pair's_order": {"agree": 5, "disagree": 0, "too_close_to_tell": 1}}, "HISS against HSE06": {"on_each_member's_sign": {"agree": 4, "disagree": 0}, "on_each_pair's_order": {"agree": 6, "disagree": 0}, "mean_difference": 0.115, "mean_absolute_difference_as_percent_of_the_mean_size": 7.3, "mean_absolute_difference_in_changes_between_members_as_percent_of_their_mean_size": 12.7}, "r²SCAN against HSE06": {"on_each_member's_sign": {"agree": 4, "disagree": 0}, "on_each_pair's_order": {"agree": 6, "disagree": 0}, "mean_difference": 0.0225, "mean_absolute_difference_as_percent_of_the_mean_size": 2.7, "mean_absolute_difference_in_changes_between_members_as_percent_of_their_mean_size": 9.4}, "r²SCAN+rVV10 against HSE06": {"on_each_member's_sign": {"agree": 4, "disagree": 0}, "on_each_pair's_order": {"agree": 5, "disagree": 0, "too_close_to_tell": 1}, "mean_difference": 0.0225, "mean_absolute_difference_as_percent_of_the_mean_size": 2.7, "mean_absolute_difference_in_changes_between_members_as_percent_of_their_mean_size": 9.4}, "RPBE against HSE06": {"on_each_member's_sign": {"agree": 4, "disagree": 0}, "on_each_pair's_order": {"agree": 5, "disagree": 0, "too_close_to_tell": 1}, "mean_difference": -0.112, "mean_absolute_difference_as_percent_of_the_mean_size": 7.1, "mean_absolute_difference_in_changes_between_members_as_percent_of_their_mean_size": 8.2}}}, {"quantity": "the reaction energy, in eV", "methods_and_checks": [{"for": ["HF"], "about": "Plane-wave PAW DFT, with waves that fade out about a cutoff of 510 eV and end at 561, the one k-point (¼, ¼, ¼) and 0.01 eV of Gaussian smearing. A learned potential proposed each route, and r²SCAN and HSE06 each relaxed its ends and its elastic band, unless a member's note says otherwise. The other hybrids are single points on HSE06's path, and the other functionals on r²SCAN's. Each member has its own lowest route, so the partner atoms can differ, as well as what the series changes. A route has a start and an end. Each is this route's own local minimum, with the reactants or the products side by side, and their lowest form can lie well under it. A site alone was relaxed once from the clean stack's structure, with no search for lower forms. Against 10 measured activation energies of H₂'s reaction with dangling bonds and of the H's loss, with zero-point terms, HSE06 was 0.35 eV off on average (16% of their size). That missed our marks, but beat predicting no change between like cases. The others' mean misses were: HISS 0.36 eV (17%), r²SCAN 0.39 eV (18%). At the Si and Ge of a channel, its barriers counted from H₂ in the gas were on average 0.33 eV too low (21%), and its energies to free an H atom 0.48 eV too high (18%). Some of the measured barriers count from H₂ dissolved in the oxide, which could move that first error by 0.1 eV (6%) either way. Those are all in Si, SiGe, SiC or SiO₂, and no other material's, passivant's or step's energy was checked."}, {"for": ["H₂", "H₂O", "NH₃"], "about": "Plane-wave PAW DFT, with waves that fade out about a cutoff of 510 eV and end at 561, the one k-point (¼, ¼, ¼) and 0.01 eV of Gaussian smearing. A learned potential proposed each route, and r²SCAN and HSE06 each relaxed its ends and its elastic band, unless a member's note says otherwise. The other hybrids are single points on HSE06's path, and the other functionals on r²SCAN's. Each member has its own lowest route, so the partner atoms can differ, as well as what the series changes. A route has a start and an end. Each is this route's own local minimum, with the reactants or the products side by side, and their lowest form can lie well under it. Against 10 measured activation energies of H₂'s reaction with dangling bonds and of the H's loss, with zero-point terms, HSE06 was 0.35 eV off on average (16% of their size). That missed our marks, but beat predicting no change between like cases. The others' mean misses were: HISS 0.36 eV (17%), r²SCAN 0.39 eV (18%). At the Si and Ge of a channel, its barriers counted from H₂ in the gas were on average 0.33 eV too low (21%), and its energies to free an H atom 0.48 eV too high (18%). Some of the measured barriers count from H₂ dissolved in the oxide, which could move that first error by 0.1 eV (6%) either way. Those are all in Si, SiGe, SiC or SiO₂, and no other material's, passivant's or step's energy was checked."}], "members": [{"member": "HF", "HSE06": -0.68, "HISS": -0.76, "r²SCAN": -0.77, "r²SCAN+rVV10": -0.75, "RPBE": -0.62}, {"member": "H₂", "HSE06": 0.32, "HISS": 0.33, "r²SCAN": 0.35, "r²SCAN+rVV10": 0.36, "RPBE": 0.42}, {"member": "H₂O", "note": "In HSE06 and r²SCAN the program warned that an end may lie above its minimum, which would make the barrier from it too low. In HSE06 the path passes a well of at least 0.38 eV, so it is more than one step, and only one of its tops was climbed. In HSE06 the path dips at least 0.38 eV under its end on that side of the top, so the barrier from that dip is higher. In r²SCAN the path passes a well of at least 0.52 eV, so it is more than one step, and only one of its tops was climbed. In r²SCAN the path dips at least 0.39 eV under its end on that side of the top, so the barrier from that dip is higher.", "HSE06": -0.74, "HISS": -0.77, "r²SCAN": -0.78, "r²SCAN+rVV10": -0.77, "RPBE": -0.79}, {"member": "NH₃", "note": "In HSE06 and r²SCAN the program warned that an end may lie above its minimum, which would make the barrier from it too low. In HSE06 and r²SCAN the path passes a well of at least 0.22 eV, so it is more than one step, and only one of its tops was climbed. In r²SCAN another route's end, with the products placed otherwise, lies 0.27 eV under this one's, so the barrier from there is that much higher. The two paths differ in whether Hf169–H238 changes, so some of the functionals' spread may come from that.", "HSE06": -0.03, "HISS": -0.06, "r²SCAN": 0.01, "r²SCAN+rVV10": 0.02, "RPBE": 0.0}], "agreement": {"margin": 0.05, "all methods": {"on_each_member's_sign": {"agree": 3, "disagree": 0, "too_close_to_tell": 1}, "on_each_pair's_order": {"agree": 5, "disagree": 0, "too_close_to_tell": 1}}, "HISS against HSE06": {"on_each_member's_sign": {"agree": 3, "disagree": 0, "too_close_to_tell": 1}, "on_each_pair's_order": {"agree": 5, "disagree": 0, "too_close_to_tell": 1}, "mean_difference": -0.0325, "mean_absolute_difference_as_percent_of_the_mean_size": 8.5, "mean_absolute_difference_in_changes_between_members_as_percent_of_their_mean_size": 7.0}, "r²SCAN against HSE06": {"on_each_member's_sign": {"agree": 3, "disagree": 0, "too_close_to_tell": 1}, "on_each_pair's_order": {"agree": 5, "disagree": 0, "too_close_to_tell": 1}, "mean_difference": -0.015, "mean_absolute_difference_as_percent_of_the_mean_size": 11.3, "mean_absolute_difference_in_changes_between_members_as_percent_of_their_mean_size": 12.0}, "r²SCAN+rVV10 against HSE06": {"on_each_member's_sign": {"agree": 3, "disagree": 0, "too_close_to_tell": 1}, "on_each_pair's_order": {"agree": 5, "disagree": 0, "too_close_to_tell": 1}, "mean_difference": -0.0025, "mean_absolute_difference_as_percent_of_the_mean_size": 10.7, "mean_absolute_difference_in_changes_between_members_as_percent_of_their_mean_size": 11.2}, "RPBE against HSE06": {"on_each_member's_sign": {"agree": 3, "disagree": 0, "too_close_to_tell": 1}, "on_each_pair's_order": {"agree": 6, "disagree": 0}, "mean_difference": 0.035, "mean_absolute_difference_as_percent_of_the_mean_size": 13.6, "mean_absolute_difference_in_changes_between_members_as_percent_of_their_mean_size": 12.5}}}, {"quantity": "the top's height over the separated reactants, with the site neutral, any molecule in the gas and any carrier at the band edge of Si, in eV", "methods_and_checks": [{"for": ["HF"], "about": "Plane-wave PAW DFT, with waves that fade out about a cutoff of 510 eV and end at 561, the one k-point (¼, ¼, ¼) and 0.01 eV of Gaussian smearing. A learned potential proposed each route, and r²SCAN and HSE06 each relaxed its ends and its elastic band, unless a member's note says otherwise. The other hybrids are single points on HSE06's path, and the other functionals on r²SCAN's. Each member has its own lowest route, so the partner atoms can differ, as well as what the series changes. A route has a start and an end. Each is this route's own local minimum, with the reactants or the products side by side, and their lowest form can lie well under it. A site alone was relaxed once from the clean stack's structure, with no search for lower forms. Against 10 measured activation energies of H₂'s reaction with dangling bonds and of the H's loss, with zero-point terms, HSE06 was 0.35 eV off on average (16% of their size). That missed our marks, but beat predicting no change between like cases. The others' mean misses were: HISS 0.36 eV (17%), r²SCAN 0.39 eV (18%). At the Si and Ge of a channel, its barriers counted from H₂ in the gas were on average 0.33 eV too low (21%), and its energies to free an H atom 0.48 eV too high (18%). Some of the measured barriers count from H₂ dissolved in the oxide, which could move that first error by 0.1 eV (6%) either way. Those are all in Si, SiGe, SiC or SiO₂, and no other material's, passivant's or step's energy was checked."}, {"for": ["H₂", "H₂O", "NH₃"], "about": "Plane-wave PAW DFT, with waves that fade out about a cutoff of 510 eV and end at 561, the one k-point (¼, ¼, ¼) and 0.01 eV of Gaussian smearing. A learned potential proposed each route, and r²SCAN and HSE06 each relaxed its ends and its elastic band, unless a member's note says otherwise. The other hybrids are single points on HSE06's path, and the other functionals on r²SCAN's. Each member has its own lowest route, so the partner atoms can differ, as well as what the series changes. A route has a start and an end. Each is this route's own local minimum, with the reactants or the products side by side, and their lowest form can lie well under it. Against 10 measured activation energies of H₂'s reaction with dangling bonds and of the H's loss, with zero-point terms, HSE06 was 0.35 eV off on average (16% of their size). That missed our marks, but beat predicting no change between like cases. The others' mean misses were: HISS 0.36 eV (17%), r²SCAN 0.39 eV (18%). At the Si and Ge of a channel, its barriers counted from H₂ in the gas were on average 0.33 eV too low (21%), and its energies to free an H atom 0.48 eV too high (18%). Some of the measured barriers count from H₂ dissolved in the oxide, which could move that first error by 0.1 eV (6%) either way. Those are all in Si, SiGe, SiC or SiO₂, and no other material's, passivant's or step's energy was checked."}], "members": [{"member": "HF", "HSE06": 1.18, "HISS": 1.23, "r²SCAN": 0.96, "r²SCAN+rVV10": 0.79, "RPBE": 1.38}, {"member": "H₂", "HSE06": 1.87, "HISS": 1.89, "r²SCAN": 1.85, "r²SCAN+rVV10": 1.74, "RPBE": 2.16}, {"member": "H₂O", "note": "In HSE06 and r²SCAN the program warned that an end may lie above its minimum, which would make the barrier from it too low. In HSE06 the path passes a well of at least 0.38 eV, so it is more than one step, and only one of its tops was climbed. In HSE06 the path dips at least 0.38 eV under its end on that side of the top, so the barrier from that dip is higher. In r²SCAN the path passes a well of at least 0.52 eV, so it is more than one step, and only one of its tops was climbed. In r²SCAN the path dips at least 0.39 eV under its end on that side of the top, so the barrier from that dip is higher.", "HSE06": 0.28, "HISS": 0.28, "r²SCAN": 0.02, "r²SCAN+rVV10": -0.24, "RPBE": 0.65}, {"member": "NH₃", "note": "In HSE06 and r²SCAN the program warned that an end may lie above its minimum, which would make the barrier from it too low. In HSE06 and r²SCAN the path passes a well of at least 0.22 eV, so it is more than one step, and only one of its tops was climbed. In r²SCAN another route's end, with the products placed otherwise, lies 0.27 eV under this one's, so the barrier from there is that much higher. The two paths differ in whether Hf169–H238 changes, so some of the functionals' spread may come from that.", "HSE06": 0.8, "HISS": 0.74, "r²SCAN": 0.56, "r²SCAN+rVV10": 0.27, "RPBE": 1.37}], "agreement": {"margin": 0.05, "all methods": {"on_each_member's_sign": {"agree": 3, "disagree": 1}, "on_each_pair's_order": {"agree": 5, "disagree": 0, "too_close_to_tell": 1}}, "HISS against HSE06": {"on_each_member's_sign": {"agree": 4, "disagree": 0}, "on_each_pair's_order": {"agree": 6, "disagree": 0}, "mean_difference": 0.0025, "mean_absolute_difference_as_percent_of_the_mean_size": 3.1, "mean_absolute_difference_in_changes_between_members_as_percent_of_their_mean_size": 6.8}, "r²SCAN against HSE06": {"on_each_member's_sign": {"agree": 3, "disagree": 0, "too_close_to_tell": 1}, "on_each_pair's_order": {"agree": 6, "disagree": 0}, "mean_difference": -0.185, "mean_absolute_difference_as_percent_of_the_mean_size": 17.9, "mean_absolute_difference_in_changes_between_members_as_percent_of_their_mean_size": 14.4}, "r²SCAN+rVV10 against HSE06": {"on_each_member's_sign": {"agree": 3, "disagree": 1}, "on_each_pair's_order": {"agree": 6, "disagree": 0}, "mean_difference": -0.393, "mean_absolute_difference_as_percent_of_the_mean_size": 38.0, "mean_absolute_difference_in_changes_between_members_as_percent_of_their_mean_size": 25.8}, "RPBE against HSE06": {"on_each_member's_sign": {"agree": 4, "disagree": 0}, "on_each_pair's_order": {"agree": 5, "disagree": 0, "too_close_to_tell": 1}, "mean_difference": 0.358, "mean_absolute_difference_as_percent_of_the_mean_size": 34.6, "mean_absolute_difference_in_changes_between_members_as_percent_of_their_mean_size": 23.1}}}]}